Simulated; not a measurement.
{"material": "amorphous SiO₂/largely crystalline HfO₂ with an oxide layer of Hg", "family": "dipole layers between amorphous silica and largely crystalline hafnia", "design": {"dopant": "Hg", "codopant": null, "share": 50}, "added_cations_1e14_per_cm2": {"Hg": 7.26}, "method": "Learned potentials made this structure. NEP89 quenched the two films, and PET-MAD relaxed them, and then, with every mass set to 25 u, melted the middle of the stack at 5000 K, held it at 3200 K for 4.5 ps, cooled it to 1400 K in 9 ps and then to 100 K, and relaxed it. r²SCAN at 500 eV (PAW, Γ point, dipole correction) then relaxed it for up to 12 steps, towards 0.12 eV/Å. Atoms tagged 0 stayed where the potentials put them, and those tagged 2 moved as one body. The undoped stacks' and crystalline oxides' values were calculated beforehand in the DFT code, with the same PAW files. A threshold shift is the vacuum step of a blank, which is the same stack with a layer of HfO₂, less this stack's.", "check_against_measurements": "This method missed its check: for six elements, differences between mean shifts were 0.32 V off, where 0.25 was allowed and predicting no change gives 0.44. That supports a large change's direction, and not its size. The other quantities are unchecked. No measured shift was compared for Hg.", "limits": "There is no silicon channel, gate metal or fixed charge, and the layer was put at the interface by hand. The potentials have no explicit long-range electrostatics. PET-MAD's energies favour large dipoles more than r²SCAN's do, so it probably exaggerates differences between layers. The slab's free faces can set its gap. The melt's height is fixed by an assumed volume for each oxide, which the added thickness mostly repeats.", "note": "This is one small glass. Its step scatters from glass to glass by 0.6 to 1.2 V, depending on the layer, so only the mean of many is a prediction. A state's shares are as the DFT code divides it among the atoms, and another division would give other shares.", "zero_of_the_shifts": "The blank only adds HfO₂ to HfO₂, which should shift nothing, yet its vacuum step lies 0.26 ± 0.05 V from that of the stack with no layer, for an unknown cause. So the zero of these shifts is unsure by about that much, and those from the blank were mostly more negative than the measured ones.", "r2SCAN": {"vacuum_step_hafnia_less_silica_eV": -1.179, "slab_gap_eV": 2.481, "highest_filled_state_shares": {"Si": 0.0, "O": 0.78, "Hf": 0.04, "Hg": 0.19}, "lowest_empty_state_shares": {"Si": 0.01, "O": 0.52, "Hf": 0.04, "Hg": 0.43}, "threshold_shift_V": -0.738, "largest_force_left_eV_per_angstrom": 0.105, "dopants": {"Hg": {"effective_coordination_number": 2.62, "oxygen_bond_angstrom": 2.105, "share_of_its_oxygens_on_Si": 0.18, "share_of_its_oxygens_on_Hf": 0.76}}, "Si_O_Si_bridges": 46, "oxygens_on_one_Si": 4, "O_O_bonds": 0}, "structure_from_the_learned_potentials": {"cell_angstrom": [10.5, 10.5, 29.0], "elements": "Si Si O O Si O Si O O O O O Si O O O Si O O O O Si O O Si O O O O O Si O O O O O O Si O O Si O O O Si O O O O O O Si O Si O O O Si O Si Si O Si Si Si Si Si O Si O Si O O O O Hf O Hf O O Hf O O Hf Hf Hf O Hf Hf O Hf O O O O O O O O Hf Hf O O O Hf Hf O Hf O O O O O Hf O O Hf Hf O O O Hf O O O O O Hf O O O Hf Hf O O O O Hf Hf Hf O O O O O O O Hg O O O Hg Hg O Hg Hg O Hg Hg Hg", "tags": "1110110010101001010011110011100110001110111001110010000001111010000001102221222211111211211112222121222122122211211222111121112111222122112121211111111111111111", "positions_angstrom": [[0.786, 8.079, 10.256], [10.164, 4.398, 11.531], [9.75, 7.686, 9.895], [8.092, 8.083, 7.744], [0.185, 2.753, 9.108], [7.332, 6.956, 11.073], [3.524, 4.917, 7.769], [3.116, 3.634, 6.825], [3.248, 0.664, 10.594], [4.098, 6.416, 5.277], [4.19, 3.178, 11.329], [0.769, 2.7, 5.848], [10.465, 9.312, 12.845], [2.774, 8.664, 6.247], [2.64, 6.227, 7.41], [7.566, 1.434, 9.727], [5.498, 5.743, 5.91], [0.328, 4.085, 10.044], [1.29, 6.825, 5.322], [4.812, 10.078, 5.841], [1.472, 9.284, 9.384], [4.532, 4.578, 10.543], [0.316, 5.586, 12.358], [7.179, 9.546, 10.937], [6.309, 0.128, 6.035], [5.06, 5.32, 7.416], [2.944, 7.484, 12.895], [3.735, 8.553, 10.544], [3.509, 4.526, 9.304], [6.863, 2.955, 7.479], [2.055, 2.389, 6.804], [5.11, 1.991, 9.18], [4.168, 5.943, 11.319], [10.346, 6.828, 7.663], [1.585, 2.335, 8.362], [8.13, 5.674, 8.757], [0.139, 0.425, 12.656], [7.174, 0.652, 11.106], [5.677, 1.058, 11.578], [6.619, 6.899, 5.853], [9.87, 1.55, 11.786], [10.249, 1.579, 10.18], [6.768, 8.356, 13.364], [3.594, 10.123, 8.276], [2.75, 7.057, 6.016], [8.578, 4.666, 11.202], [6.125, 4.691, 10.233], [5.78, 7.412, 15.894], [6.418, 1.572, 5.276], [9.166, 7.465, 5.422], [8.314, 1.186, 12.094], [3.431, 10.082, 6.67], [10.021, 4.987, 5.911], [7.791, 7.989, 6.136], [2.642, 0.963, 6.306], [6.151, 4.342, 5.302], [6.517, 0.387, 7.62], [3.123, 7.198, 11.286], [0.916, 8.685, 11.728], [3.0, 9.783, 9.727], [4.5, 1.708, 10.664], [9.66, 3.036, 7.831], [7.525, 5.503, 10.325], [9.029, 7.041, 8.583], [10.364, 6.546, 6.052], [6.956, 3.012, 5.846], [6.589, 1.735, 8.506], [8.534, 3.008, 5.449], [9.867, 3.431, 6.257], [10.214, 3.004, 12.383], [7.572, 8.329, 11.952], [7.341, 9.453, 5.583], [5.867, 7.346, 23.718], [8.259, 9.095, 21.71], [3.06, 0.345, 23.665], [1.086, 8.931, 16.132], [5.538, 2.096, 21.907], [9.676, 0.342, 22.196], [5.866, 0.346, 23.718], [3.01, 9.097, 21.708], [9.034, 7.475, 18.303], [4.82, 5.479, 17.937], [1.967, 3.451, 14.349], [3.979, 0.252, 17.553], [6.714, 1.932, 16.476], [7.011, 9.095, 23.295], [7.262, 6.986, 19.136], [6.33, 2.256, 19.825], [4.425, 7.346, 22.191], [4.978, 7.392, 20.178], [1.236, 9.035, 19.833], [8.432, 7.859, 16.455], [5.517, 0.219, 16.084], [5.538, 5.595, 21.906], [3.009, 2.097, 21.709], [0.618, 0.342, 23.721], [3.009, 5.599, 21.709], [2.59, 10.355, 19.116], [8.308, 3.847, 23.67], [5.833, 5.57, 19.666], [1.763, 5.593, 23.296], [5.867, 3.847, 23.72], [0.288, 9.094, 21.908], [10.053, 7.454, 20.145], [7.012, 5.595, 23.296], [1.762, 2.093, 23.296], [2.939, 9.506, 16.371], [7.012, 2.095, 23.296], [0.617, 3.844, 23.724], [3.058, 3.845, 23.664], [5.637, 0.328, 20.177], [9.968, 4.012, 20.157], [8.259, 2.097, 21.712], [0.872, 5.599, 19.729], [1.661, 6.918, 15.969], [3.059, 7.346, 23.667], [9.675, 7.343, 22.196], [4.426, 3.847, 22.192], [7.939, 1.821, 18.574], [4.894, 3.751, 20.148], [1.984, 7.264, 19.323], [9.012, 3.748, 18.399], [0.287, 5.594, 21.909], [10.306, 2.338, 17.875], [9.04, 8.664, 12.502], [7.922, 9.412, 18.535], [0.286, 2.094, 21.911], [6.842, 9.158, 16.605], [7.799, 3.844, 16.652], [7.27, 4.13, 19.444], [0.619, 7.343, 23.721], [1.764, 9.092, 23.295], [9.675, 3.843, 22.197], [5.86, 2.906, 14.99], [8.308, 7.346, 23.671], [8.308, 0.344, 23.669], [2.939, 1.907, 17.096], [6.314, 8.921, 19.811], [4.426, 0.347, 22.193], [9.489, 0.474, 17.982], [5.537, 9.096, 21.905], [10.255, 0.163, 19.933], [8.259, 5.598, 21.711], [5.412, 1.945, 18.043], [0.289, 0.315, 16.337], [0.453, 8.887, 14.293], [2.031, 4.142, 19.204], [1.044, 1.941, 15.35], [5.358, 9.121, 18.075], [0.125, 8.903, 17.989], [1.833, 6.83, 10.36], [4.839, 7.932, 13.402], [3.936, 3.118, 14.54], [9.963, 5.642, 18.134], [1.642, 2.015, 19.513], [3.688, 7.079, 16.829], [8.05, 0.387, 16.354], [6.816, 5.61, 16.127], [1.146, 5.967, 14.182], [3.663, 3.779, 17.576]]}, "structure_after_r2SCAN": {"cell_angstrom": [10.5, 10.5, 29.0], "elements": "Si Si O O Si O Si O O O O O Si O O O Si O O O O Si O O Si O O O O O Si O O O O O O Si O O Si O O O Si O O O O O O Si O Si O O O Si O Si Si O Si Si Si Si Si O Si O Si O O O O Hf O Hf O O Hf O O Hf Hf Hf O Hf Hf O Hf O O O O O O O O Hf Hf O O O Hf Hf O Hf O O O O O Hf O O Hf Hf O O O Hf O O O O O Hf O O O Hf Hf O O O O Hf Hf Hf O O O O O O O Hg O O O Hg Hg O Hg Hg O Hg Hg Hg", "tags": "1110110010101001010011110011100110001110111001110010000001111010000001102221222211111211211112222121222122122211211222111121112111222122112121211111111111111111", "positions_angstrom": [[0.767, 8.083, 10.24], [10.128, 4.365, 11.512], [9.731, 7.698, 9.891], [8.092, 8.083, 7.744], [0.18, 2.733, 9.104], [7.305, 6.947, 11.072], [3.524, 4.917, 7.769], [3.116, 3.634, 6.825], [3.239, 0.647, 10.59], [4.098, 6.416, 5.277], [4.187, 3.154, 11.32], [0.769, 2.7, 5.848], [10.441, 9.275, 12.844], [2.774, 8.664, 6.247], [2.64, 6.227, 7.41], [7.574, 1.456, 9.722], [5.498, 5.743, 5.91], [0.31, 4.062, 10.041], [1.29, 6.825, 5.322], [4.812, 10.078, 5.841], [1.454, 9.287, 9.369], [4.519, 4.555, 10.538], [0.288, 5.559, 12.324], [7.216, 9.542, 10.87], [6.309, 0.128, 6.035], [5.06, 5.32, 7.416], [2.901, 7.456, 12.855], [3.709, 8.524, 10.512], [3.499, 4.508, 9.296], [6.863, 2.955, 7.479], [2.055, 2.389, 6.804], [5.107, 1.98, 9.174], [4.134, 5.919, 11.305], [10.346, 6.828, 7.663], [1.585, 2.335, 8.362], [8.13, 5.674, 8.757], [0.114, 0.391, 12.667], [7.178, 0.643, 11.081], [5.676, 1.022, 11.552], [6.619, 6.899, 5.853], [9.864, 1.52, 11.784], [10.254, 1.552, 10.179], [6.698, 8.455, 13.298], [3.594, 10.123, 8.276], [2.75, 7.057, 6.016], [8.548, 4.649, 11.191], [6.107, 4.685, 10.223], [5.676, 7.176, 15.696], [6.418, 1.572, 5.276], [9.166, 7.465, 5.422], [8.304, 1.164, 12.091], [3.431, 10.082, 6.67], [10.021, 4.987, 5.911], [7.791, 7.989, 6.136], [2.642, 0.963, 6.306], [6.151, 4.342, 5.302], [6.517, 0.387, 7.62], [3.088, 7.168, 11.25], [0.895, 8.688, 11.711], [2.984, 9.773, 9.715], [4.496, 1.686, 10.653], [9.66, 3.036, 7.831], [7.505, 5.499, 10.314], [9.029, 7.041, 8.583], [10.364, 6.546, 6.052], [6.956, 3.012, 5.846], [6.589, 1.735, 8.506], [8.534, 3.008, 5.449], [9.867, 3.431, 6.257], [10.181, 2.981, 12.373], [7.553, 8.338, 11.918], [7.341, 9.453, 5.583], [5.633, 7.149, 23.617], [8.025, 8.898, 21.61], [2.825, 0.148, 23.565], [0.994, 8.848, 16.14], [5.304, 1.898, 21.806], [9.442, 0.144, 22.095], [5.632, 0.149, 23.618], [2.775, 8.899, 21.608], [8.823, 7.275, 18.229], [4.694, 5.312, 17.759], [1.836, 3.376, 14.424], [3.871, 0.087, 17.557], [6.561, 1.74, 16.345], [6.776, 8.898, 23.195], [7.038, 6.804, 19.049], [6.114, 2.081, 19.723], [4.191, 7.148, 22.091], [4.747, 7.196, 20.076], [1.006, 8.838, 19.781], [8.221, 7.627, 16.369], [5.36, 0.047, 16.02], [5.304, 5.398, 21.805], [2.775, 1.899, 21.608], [0.383, 0.145, 23.621], [2.775, 5.401, 21.608], [2.328, 10.18, 19.017], [8.073, 3.649, 23.569], [5.589, 5.382, 19.52], [1.528, 5.395, 23.196], [5.632, 3.649, 23.619], [0.053, 8.897, 21.808], [9.806, 7.262, 20.057], [6.778, 5.397, 23.196], [1.528, 1.896, 23.196], [2.82, 9.417, 16.318], [6.777, 1.897, 23.196], [0.383, 3.646, 23.624], [2.823, 3.648, 23.564], [5.263, 0.132, 19.978], [9.745, 3.823, 20.07], [8.024, 1.899, 21.611], [0.661, 5.406, 19.655], [1.595, 6.752, 15.958], [2.824, 7.148, 23.567], [9.44, 7.146, 22.096], [4.192, 3.649, 22.091], [7.755, 1.621, 18.511], [4.668, 3.556, 20.04], [1.744, 7.08, 19.328], [8.813, 3.554, 18.326], [0.052, 5.396, 21.809], [10.123, 2.152, 17.817], [9.017, 8.625, 12.502], [7.715, 9.217, 18.438], [0.052, 1.896, 21.811], [6.712, 8.997, 16.519], [7.66, 3.63, 16.54], [7.038, 3.933, 19.325], [0.384, 7.146, 23.62], [1.529, 8.895, 23.195], [9.44, 3.646, 22.096], [5.728, 2.693, 14.836], [8.074, 7.148, 23.57], [8.074, 0.147, 23.568], [2.802, 1.734, 17.051], [6.069, 8.706, 19.696], [4.192, 0.15, 22.093], [9.299, 0.293, 17.938], [5.303, 8.899, 21.805], [10.001, -0.047, 19.868], [8.024, 5.4, 21.611], [5.269, 1.818, 17.907], [0.159, 0.172, 16.316], [0.424, 8.793, 14.274], [1.807, 3.961, 19.092], [0.929, 1.841, 15.405], [5.186, 8.874, 17.929], [-0.079, 8.702, 17.908], [1.793, 6.817, 10.33], [4.786, 8.004, 13.281], [3.792, 2.965, 14.524], [9.751, 5.45, 18.044], [1.532, 1.83, 19.356], [3.668, 6.882, 16.118], [7.91, 0.188, 16.26], [6.707, 5.377, 16.025], [1.012, 5.92, 14.16], [3.497, 3.649, 17.472]]}, "run_times": ["melt and quench of 2 cells with the learned potential PET-MAD, 64 runs (160 atoms): 2,447 to 7,797 s each on 4 vCPUs (AMD EPYC, Intel Xeon).", "r²SCAN relaxation, 121 runs (160 atoms): 114 to 1,939 s each on 16 vCPUs (AMD EPYC, Intel Xeon).", "HSE06 single point, 3 runs (160 atoms): 553 to 1,151 s each on 16 vCPUs (AMD EPYC, Intel Xeon)."]}